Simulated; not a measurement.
{"film": "amorphous Ga–Zn oxide (Ga:Zn = 1:5)", "defect": "an oxygen vacancy", "method": "Plane-wave PAW DFT in VASP 6.6.1, with the potentials In_d, Ga_d_GW, Zn, O and H, at 450 eV, in a periodic amorphous cell of about 72 metal atoms, made self-consistent at the one k-point (¼, ¼, ¼). Each run begins with a rough one in PBEsol, which in a charged cell gives a BRMIX warning, as it starts from neutral atoms. Every run is a single point at a structure that r²SCAN relaxed in our DFT code, in a cell that a learned potential had quenched. A defect's structure is a minimum from a search about one site. It needn't be the lowest there, nor its charge the stable one. The cell has one defect for about 100 O, and a uniform background cancels any charge. Its O are matched to the perfect film's by the least movement, which also names any vacant site, and a distance from the defect is from the nearest of that site and its H. r²SCAN and LAK are meta-GGAs, and HSE06 is a screened hybrid. A hyperfine coupling, as ESR or ENDOR sees it, is between the cell's one unpaired electron and a nucleus, with the atoms at rest, scalar relativity and no spin–orbit coupling. It has an isotropic (Fermi contact) part and a dipolar one, and its principal values include both. The core's polarisation is included for O, and left out for the metals. The nuclear g-factors are 5.586 for ¹H, −0.758 for ¹⁷O, 1.231 for ¹¹⁵In, 1.344 for ⁶⁹Ga and 0.350 for ⁶⁷Zn, from PySCF's table. An atom's spin is that within its own sphere, so the atoms' spins add up to less than one, and H's small sphere holds only about 37% of a neutral H atom's. The spread is the share of the atoms over which the spin lies, by the participation ratio of their spins' sizes. The pattern's standard deviation is that in field of all the ESR lines together, resolved splittings included, from the couplings of all the cell's In, Ga and H, taken as those isotopes, over all directions, at a g of 2 and in a much greater field. It isn't one line's width, and where one nucleus gives most of it, ESR may see separate lines. In, Ga and Zn count as bonded to O within 2.65, 2.35 and 2.5 Å, and to H within 2.45, 2.2 and 2.25, and H to O within 1.3.", "film's_making": "The film is modelled by 7 cubic, periodic and stoichiometric cells of 150 atoms, with no surface and no hydrogen of their own. A learned potential cooled each from a melt, at 30 K/ps from 1,900 to 700 K, at no pressure. Most compositions were cooled more slowly, but those like this one then tend to crystallise. 1 more of this film's cells was dropped for beginning to crystallise. r²SCAN relaxed the cells to zero pressure, though a cube keeps a shear stress of about 1 GPa, and aged them: it put a vacancy (neutral, and +2) or a proton at each O, or a hydride beside each metal atom, relaxed, undid that and relaxed again, and kept any form that was over 0.04 eV lower with no O–O or metal–metal bond. A wider search can still find lower ones. A sputtered or ALD film isn't made so, and its structure may differ.", "known_errors": "Such a form is almost never the stable one, and many sites have none. In eight small radicals in r²SCAN, each element's largest principal values were on average within 3% of those of PySCF with all electrons. In another, whose spin lies in a p orbital of O, r²SCAN's isotropic part there was 50% too large, and HSE06's 4%. At a Zn with spin in its d shell, the core's term that is left out can exceed the isotropic coupling. In six defects' cells in r²SCAN, four k-points moved the largest isotropic coupling by at most 3%, though in three the gap closed, so a larger cell, which wasn't tried, might not hold the electron so. LAK's and HSE06's values are at r²SCAN's structure, and would differ at their own. No second code has repeated a film.", "lab_check": "Against the largest principal values at ten nuclei, of interstitial Zn in ZnSe, H in CaF₂, muonium in MgO and the radicals ZnH, GaO and InO, HSE06's median miss was 5%, with eight within 30%, which passes our bars of 15% and three quarters. r²SCAN's was 5%, and LAK's 6%. But the only Ga and In among them, in GaO and InO, were 46 and 68% too small in HSE06, 30 and 44% in r²SCAN, and 10 and 12% in LAK. We found no measured coupling of a vacancy, or in a film.", "series": "Hyperfine couplings: oxygen vacancies in amorphous Ga–Zn oxide (Ga:Zn = 1:5)", "cell": {"name": "cell 2, site 72", "atoms_with_no_defect": "Ga12 Zn60 O78", "side_Å": 12.43, "film's_density_g/cm³": 5.27}, "charge": "+1", "metals_about_the_vacant_site_in_the_perfect_film": "GaZn2", "electrons": "one more than O²⁻, OH⁻, H⁻ and H₂ need", "spin's_spread": {"r²SCAN": 0.082, "LAK": 0.082, "HSE06": 0.071}, "atom_with_the_most_spin_in_its_sphere": {"r²SCAN": "Ga 0", "LAK": "Ga 0", "HSE06": "Ga 0"}, "nuclei,_which_are_any_H_and_the_atoms_with_the_most_spin_or_contact_density": [{"nucleus": "⁶⁹Ga of atom 0", "neighbours": "O at 1.79, 1.84 and 1.85 Å; nearest metal Zn at 2.94 Å", "from_the_defect_Å": 1.78, "in_the_perfect_film": "O at 1.81, 1.85, 1.86 and 1.86 Å; nearest metal Zn at 3.03 Å", "moved_from_there_Å": 0.1, "spin_in_s,_p_and_d": {"r²SCAN": "0.028 0.053 0.015", "LAK": "0.027 0.052 0.014", "HSE06": "0.031 0.058 0.016"}, "isotropic_coupling_MHz": {"r²SCAN": 525, "LAK": 513, "HSE06": 559}, "principal_values_MHz": {"r²SCAN": [483, 484, 609], "LAK": [467, 468, 603], "HSE06": [513, 515, 649]}}, {"nucleus": "¹⁷O of atom 138", "neighbours_(and_how_many_O_each_metal_has)": "Ga at 1.84 Å (3 O), Zn at 2.00 Å (4 O), Zn at 2.04 Å (4 O), Zn at 2.22 Å (4 O)", "from_the_defect_Å": 2.8, "in_the_perfect_film": "Ga at 1.86 Å (4 O), Zn at 1.96 Å (4 O), Zn at 2.01 Å (4 O), Zn at 2.23 Å (4 O)", "moved_from_there_Å": 0.06, "spin_in_s,_p_and_d": {"r²SCAN": "0.006 0.063 0.000", "LAK": "0.006 0.064 0.000", "HSE06": "0.007 0.063 0.000"}, "isotropic_coupling_MHz": {"r²SCAN": -50.8, "LAK": -53.2, "HSE06": -55.0}, "principal_values_MHz": {"r²SCAN": [-38.0, -38.2, -76.1], "LAK": [-41.1, -41.2, -77.3], "HSE06": [-41.9, -42.2, -81.0]}}, {"nucleus": "⁶⁷Zn of atom 66", "neighbours": "O at 1.89, 1.94 and 2.03 Å; nearest metal Zn at 2.83 Å", "from_the_defect_Å": 1.94, "in_the_perfect_film": "O at 1.93, 1.93, 1.96 and 2.08 Å; nearest metal Zn at 2.86 Å", "moved_from_there_Å": 0.1, "spin_in_s,_p_and_d": {"r²SCAN": "0.027 0.033 0.009", "LAK": "0.026 0.033 0.009", "HSE06": "0.029 0.035 0.007"}, "isotropic_coupling_MHz": {"r²SCAN": 120, "LAK": 110, "HSE06": 124}, "principal_values_MHz": {"r²SCAN": [112, 114, 133], "LAK": [101, 104, 124], "HSE06": [116, 119, 138]}}, {"nucleus": "¹⁷O of atom 100", "neighbours_(and_how_many_O_each_metal_has)": "Ga at 1.79 Å (3 O), Zn at 1.93 Å (4 O), Zn at 2.04 Å (4 O)", "from_the_defect_Å": 2.87, "in_the_perfect_film": "Ga at 1.81 Å (4 O), Zn at 1.91 Å (4 O), Zn at 2.01 Å (4 O)", "moved_from_there_Å": 0.26, "spin_in_s,_p_and_d": {"r²SCAN": "0.003 0.065 0.000", "LAK": "0.003 0.067 0.000", "HSE06": "0.003 0.062 0.000"}, "isotropic_coupling_MHz": {"r²SCAN": -25.7, "HSE06": -24.3}, "principal_values_MHz": {"r²SCAN": [-12.4, -13.1, -51.7], "LAK": [-15.1, -15.6, -52.9], "HSE06": [-11.3, -11.9, -49.7]}}, {"nucleus": "⁶⁷Zn of atom 23", "neighbours": "O at 1.88, 1.90 and 2.01 Å; nearest metal Zn at 2.91 Å", "from_the_defect_Å": 1.97, "in_the_perfect_film": "O at 1.91, 1.94, 1.97 and 2.06 Å; nearest metal Zn at 2.88 Å", "moved_from_there_Å": 0.1, "spin_in_s,_p_and_d": {"r²SCAN": "0.011 0.025 0.013", "LAK": "0.009 0.025 0.015", "HSE06": "0.012 0.026 0.010"}, "isotropic_coupling_MHz": {"r²SCAN": 46.5, "LAK": 35.6, "HSE06": 50.6}, "principal_values_MHz": {"r²SCAN": [38.9, 43.4, 57.3], "LAK": [27.4, 32.0, 47.3], "HSE06": [43.3, 46.9, 61.6]}}, {"nucleus": "⁶⁷Zn of atom 70", "neighbours": "O at 1.97, 1.98, 1.99 and 2.00 Å; nearest metal Zn at 2.74 Å", "from_the_defect_Å": 4.61, "in_the_perfect_film": "O at 1.96, 1.98, 1.98 and 2.00 Å; nearest metal Zn at 2.73 Å", "moved_from_there_Å": 0.02, "spin_in_s,_p_and_d": {"r²SCAN": "0.002 0.003 0.003", "LAK": "0.002 0.003 0.002", "HSE06": "0.002 0.003 0.002"}, "isotropic_coupling_MHz": {"r²SCAN": 10.9, "LAK": 10.1, "HSE06": 10.2}, "principal_values_MHz": {"r²SCAN": [9.8, 10.0, 12.8], "LAK": [9.1, 9.3, 12.0], "HSE06": [9.3, 9.4, 11.9]}}], "ESR_pattern's_standard_deviation_mT": {"whole": {"r²SCAN": 21.2, "LAK": 20.7, "HSE06": 22.5}, "without_the_nucleus_that_adds_most": {"r²SCAN": 1.6, "LAK": 1.4, "HSE06": 1.5}}, "run_times": ["r²SCAN single point with spin, and hyperfine couplings, in VASP (149 atoms): 1,094 s on 16 vCPUs (AMD EPYC).", "LAK single point with spin, and hyperfine couplings, in VASP (149 atoms): 1,342 s on 16 vCPUs (Intel Xeon).", "HSE06 single point with spin, and hyperfine couplings, in VASP (149 atoms): 2,854 s on 32 vCPUs (AMD EPYC)."]}